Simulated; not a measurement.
{"formula": "K2SbF5", "space_group": "P2_1/c", "property": "Mössbauer parameters", "of": {"nucleus": "121Sb"}, "method": {"name": "r²SCAN", "program": "dft", "known_error": "In our tests its isomer shifts missed 16 measured ones by 0.5 mm/s on average, and its quadrupole couplings missed 83 measured ones of various elements, three of them Sb's, by 10% in the median."}, "notes": ["The parameters are for atoms at rest. Velocities are for the γ ray of 37.13 keV. The coupling is eQVzz, for the ground level's tabulated quadrupole moment Q of −543 mb (Stone, IAEA, INDC(NDS)-0833, 2021).", "The isomer shift is against InSb, from the density at the nucleus by a straight line that is fitted to the measured shifts of 16 sites. In our tests that line put InSb itself at +0.47 mm/s, and not at zero. How well it ranks similar crystals hasn't been tested.", "Spin–orbit coupling is left out, which can move the gradients at and beside Sb. In our tests it moved some heavy elements' by next to nothing, and Bi's in Bi₂Se₃ by over half.", "The remaining notes are on the crystal's structure and ground state.", "The gap of a halide in r²SCAN is typically 25 to 35% too narrow, by our tests."], "values": {"sites": {"Sb": {"isomer_shift_mm_per_s": -4.89, "quadrupole_coupling_mm_per_s": 13.11, "Vzz_1e21_V_per_m2": -29.9, "asymmetry": 0.11, "Vzz_axis": "towards a neighbouring F"}}}, "structure": {"cell": {"a": 7.486, "b": 6.508, "c": 12.551, "beta": 115.46}, "sites": [["K", "4e", 0.0024, 0.2338, 0.3802], ["K", "4e", 0.3562, 0.7475, 0.9582], ["Sb", "4e", 0.3223, 0.2274, 0.2043], ["F", "4e", 0.0406, 0.204, 0.6141], ["F", "4e", 0.2069, 0.0205, 0.2823], ["F", "4e", 0.2429, 0.0091, 0.0725], ["F", "4e", 0.2765, 0.0522, 0.8137], ["F", "4e", 0.326, 0.0724, 0.5706]], "relaxed_in": "r²SCAN", "starting_structure": "a calculated one from the Materials Project"}, "ground_state": {"method": "r²SCAN", "program": "dft", "energy_above_hull_meV_per_atom": 0, "magnetic_order": "none"}, "notes_on_the_results": {"notes": ["By Löwdin's projections, Sb's valence shell holds 1.69 s and 1.62 p electrons, of which the p orbital along the axis of Vzz holds 0.72 electrons, and the two across it 0.45 each on average. These counts move charge from anions to cations, so they compare only between sites with like neighbours, and to about 0.03 electron. In our tests such counts followed large changes of a gradient, but not always those of about 10%. In a few test crystals an s electron was worth about −19 mm/s of shift, and a p electron +1."]}, "run_times": {"this_property": ["r²SCAN single point with electric field gradients (32 atoms, 80 k-points): 15 s on 16 vCPUs (AMD EPYC).", "r²SCAN single point (32 atoms, 80 k-points): 24 s on 16 vCPUs (AMD EPYC).", "Together these used 10 vCPU-minutes."]}}